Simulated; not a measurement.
{"formula": "Pt2AuAl", "space_group": "P4/mmm", "property": "orbital make-up of the electronic states", "method": {"name": "r²SCAN, with Löwdin's projections of the states", "program": "our DFT code", "known_error": "In our tests on 61 crystals, our DFT code and VASP agreed within 0.05 eV on a centre and 1 point on a share nine times in ten, but another choice of orbitals often changes a share by 10 to 60% of itself, and typically moves a centre by 0.1 eV, or by 0.3 for an early metal's d and 0.7 for a metal's p."}, "notes": ["Our DFT code projects the states on free atoms' orbitals, made orthogonal by Löwdin's method, and our own script averages over energy, so counts and shares are approximate.", "A shell's centre is the mean energy of the middle 80% of its filled states, over all its element's atoms, and its marks are the means around their 10% and 90% points. Its count includes its share of the bonds, so a formally empty shell has one too.", "Energies are from the Fermi level, and states are counted down to −12 eV, or −17 for Al 3p. A shell may have gaps between its marks, so its centre is a mean and needn't be a level. Weight in a distant band can pull a mark far out, and the centre too.", "Densities of states are of both spins, and are converged to about 5%, except beside narrow peaks and in dips. Those at the Fermi level are averaged over about 0.1 eV, so beside a steep edge they take in its tail.", "The rest of the states lies in shells that aren't named, such as most elements' outer s, or in no orbital, as between the atoms. Most metals' empty p shells aren't projected on, so their neighbours' counts and shares take in part of that weight.", "These states are calculated without spin–orbit coupling, which would split Au 5d and Pt 5d."], "values": {"filled_shells": {"Pt 5d": {"electrons_per_atom": 9.1, "centre_eV": -3.37, "lower_mark_eV": -6.3, "upper_mark_eV": -1.2}, "Au 5d": {"electrons_per_atom": 9.6, "centre_eV": -5.1, "lower_mark_eV": -6.9, "upper_mark_eV": -2.1}, "Al 3p": {"electrons_per_atom": 2.1, "centre_eV": -5.12, "lower_mark_eV": -8.1, "upper_mark_eV": -1.7}}, "states_at_the_fermi_level_per_eV_per_atom": 0.13, "mean_states_per_eV_per_atom_in_ranges_from_the_fermi_level": {"−1.5 to 0 eV": 0.63, "−0.3 to 0 eV": 0.19, "0 to 0.3 eV": 0.11, "0 to 1.5 eV": 0.27}, "shares_at_the_fermi_level_percent": {"Pt 5d": 66, "Al 3p": 17, "Au 5d": 9, "the rest": 8}, "states_at_the_fermi_level_per_eV_per_atom_of_its_element": {"Pt 5d": 0.17, "Au 5d": 0.043, "Al 3p": 0.086}}, "structure": {"cell": {"a": 3.997, "c": 3.825}, "sites": [["Pt", "2e", 0, 0.5, 0.5], ["Au", "1a", 0, 0, 0], ["Al", "1c", 0.5, 0.5, 0]], "relaxed_in": "r²SCAN", "starting_structure": "a calculated one from the Alexandria database"}, "ground_state": {"method": "r²SCAN", "program": "our DFT code", "energy_above_hull_meV_per_atom": 101, "magnetic_order": "none"}, "notes_on_the_results": {"notes": ["Within 1.5 eV of the Fermi level the density of states, per eV and atom and averaged over about 0.1 eV, is highest (0.88) at −1.10 eV. Within 1.5 eV of the Fermi level it is lowest (0.10) at +0.40 eV.", "The remaining notes are on the crystal's structure and ground state.", "Spin–orbit coupling takes the ground state's density of states at the Fermi level from 0.13 to 0.16 per eV per atom."]}, "run_times": {"this_property": ["Our DFT code, r²SCAN single point with density of states (4 atoms, 9×9×9 k-mesh, 17×17×17 k-mesh for the density of states): 26 s on 4 vCPUs (Intel Xeon)."]}}